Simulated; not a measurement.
{"formula": "Li4Ge9O20", "space_group": "C2", "property": "relaxed structure and formation energy", "method": {"name": "r²SCAN", "program": "dft", "known_error": "On oxides and halides in our tests, it missed measured formation enthalpies by 0.07 eV per atom and volumes by 1% on average. Its competing phases and elements may have used any of our builds. Put on one zero, their energies agreed within 0.13 meV per atom in nine of ten, but about one magnetic run in fifty ended in another state."}, "notes": ["A learned potential took the relaxation's first steps, and DFT finished it. No distortion of lower symmetry was looked for, except any that an order of spins or orbitals brings, so the crystal may be unstable against one.", "The hull is built from a list of measured and predicted phases of these elements, in the same method. Most of those were relaxed by a learned potential and then loosely by DFT, which in a few left the potential's cell as it was.", "A label such as Li1 counts that element's sites, in the structure's order.", "The formation energy is relative to bcc Li, diamond Ge and O₂ molecules.", "Our list of phases has no other structure of this formula, so none was compared.", "The gap in r²SCAN is typically 20 to 30% too narrow, by our tests."], "values": {"formation_energy_eV_per_atom": -1.899, "energy_above_hull_meV_per_atom": 32, "cohesive_energy_eV_per_atom": 4.87, "band_gap_eV": 3.89, "gap_is_direct": false, "least_direct_gap_eV": 3.92, "density_g_per_cm3": 4.5, "volume_Å3_per_atom": 11.2, "magnetic_order": "none", "dimensions_of_bonding": 3, "is_polar": true, "nearest_neighbours_Å": {"Ge–O": 1.73, "Li–O": 1.9}, "neighbours": {"Li1": "6 O (2 at 1.90, 2 at 2.27 and 2 at 2.36 Å, the nearest two 128° apart)", "Li2": "6 O (2 at 2.14, 2 at 2.19 and 2 at 2.67 Å) [2 more O at 2.86 Å]", "Li3": "5 O (3 at 1.98 to 2.07 and 2 at 2.41 to 2.51 Å) [1 more O at 2.87 Å]", "Ge1, Ge3 and Ge5": "4 O at 1.73 to 1.77 Å [GeO₄ tetrahedron, angles 99 to 117°]", "Ge2": "5 O (4 at 1.76 to 1.84 and 1 at 2.16 Å)", "Ge4": "6 O at 1.83 to 2.00 Å [GeO₆ octahedron, angles 80 to 105°]", "O1 and O7": "2 Ge at 1.75 to 1.91 Å (117 to 120° apart) and 2 Li at 2.19 to 2.41 Å", "O2": "2 Ge at 1.76 and 1.77 Å (120° apart)", "O3, O4, O9 and O10": "2 Ge at 1.74 to 1.90 Å and 1 Li at 1.90 to 2.07 Å", "O5": "2 Ge at 1.76 and 1.77 Å (124° apart) and 1 Li at 2.14 Å", "O6": "3 Ge (1 at 1.77, 1 at 2.00 and 1 at 2.16 Å) and 1 Li at 2.51 Å", "O8": "2 Ge at 1.73 and 1.83 Å (153° apart) and 1 Li at 2.67 Å"}, "shortest_distances_of_other_pairs_Å": {"Li–Ge": 2.83, "Ge–Ge": 2.97, "Li–Li": 3.05}, "lowest_mixture_of_other_formulas": [{"formula": "Li4Ge5O12", "space_group": "P-1", "share_of_atoms": 0.636, "formation_energy_eV_per_atom": -1.997, "structure_is_from": "the Materials Project"}, {"formula": "GeO2", "space_group": "P4_2/mnm", "share_of_atoms": 0.364, "formation_energy_eV_per_atom": -1.818, "structure_is_from": "the Materials Project"}], "energy_above_that_mixture_meV_per_atom": 32}, "structure": {"cell": {"a": 12.392, "b": 7.943, "c": 7.509, "beta": 90.58}, "sites": [["Li", "2a", 0, 0, 0], ["Li", "2a", 0, 0.3835, 0], ["Li", "4c", 0.1944, 0.7973, 0.6237], ["Ge", "2b", 0, 0.4357, 0.5], ["Ge", "4c", 0.0957, 0.0872, 0.3312], ["Ge", "4c", 0.0989, 0.6861, 0.24], ["Ge", "4c", 0.1525, 0.1644, 0.707], ["Ge", "4c", 0.2368, 0.5103, 0.9516], ["O", "4c", 0.0077, 0.1995, 0.7838], ["O", "4c", 0.0144, 0.5761, 0.6797], ["O", "4c", 0.0677, 0.8959, 0.2002], ["O", "4c", 0.1114, 0.9967, 0.5435], ["O", "4c", 0.1127, 0.5862, 0.0327], ["O", "4c", 0.1169, 0.3077, 0.4958], ["O", "4c", 0.1727, 0.9882, 0.8698], ["O", "4c", 0.1968, 0.3129, 0.8795], ["O", "4c", 0.2063, 0.6624, 0.3886], ["O", "4c", 0.221, 0.1379, 0.2282]], "relaxed_in": "r²SCAN", "before_relaxation": {"source": "a calculated one from the Materials Project", "space_group": "C2", "cell": {"a": 12.379, "b": 7.93, "c": 7.515, "beta": 90.49}, "sites": [["Li", "2a", 0, 0, 0], ["Li", "2a", 0, 0.3861, 0], ["Li", "4c", 0.1962, 0.7963, 0.6218], ["Ge", "2b", 0, 0.4341, 0.5], ["Ge", "4c", 0.0955, 0.087, 0.3317], ["Ge", "4c", 0.0983, 0.6851, 0.2402], ["Ge", "4c", 0.1528, 0.1619, 0.7073], ["Ge", "4c", 0.2371, 0.5088, 0.9517], ["O", "4c", 0.0082, 0.1995, 0.784], ["O", "4c", 0.0156, 0.5749, 0.6796], ["O", "4c", 0.0676, 0.8955, 0.1997], ["O", "4c", 0.1114, 0.994, 0.5436], ["O", "4c", 0.1122, 0.5828, 0.0335], ["O", "4c", 0.1172, 0.305, 0.4943], ["O", "4c", 0.1723, 0.9854, 0.8698], ["O", "4c", 0.1984, 0.3104, 0.8787], ["O", "4c", 0.2057, 0.6597, 0.3894], ["O", "4c", 0.2212, 0.1375, 0.2279]]}}, "notes_on_the_results": {"notes": ["Through its 6 O, Li1 shares edges with 1 Li and 4 Ge, and corners with 2 Li (Li–O–Li 117°) and 4 Ge. Through its 6 O, Li2 shares edges with 1 Li and 4 Ge, and corners with 4 Ge. Through its 5 O, Li3 shares edges with 3 Ge, and corners with 1 Li (Li–O–Li 117°) and 5 Ge. Through its 4 to 6 O, each Ge shares edges with 0 to 4 Li and 0 to 1 Ge, and corners with 0 to 3 Li and 4 to 6 Ge (Ge–O–Ge 112 to 153°).", "The relaxed crystal is itself among the listed phases, one from the Materials Project, and the Materials Project or the COD lists a sample in its space group.", "No moments survive from a start with parallel spins.", "The band gap is indirect, from the zone-boundary point k = (0, 0, 0.5) to Γ. The least direct gap lies at Γ. Here k is in the reciprocal axes of the conventional cell."]}, "run_times": {"relaxation_and_ground_state": ["The learned potential PET-MAD, first guess at the structure, which DFT may not use (33 atoms): 21 s on 4 vCPUs (AMD EPYC).", "r²SCAN single point, 2 runs (33 atoms): 14 s (3×3×3 k-mesh, spin-polarised) and 19 s (5×5×5 k-mesh) on 16 vCPUs (AMD EPYC).", "r²SCAN relaxation (33 atoms, 3×3×3 k-mesh, 8 steps): 18 s on 16 vCPUs (AMD EPYC).", "r²SCAN single point with band energies, 2 runs (33 atoms, 3×3×3 k-mesh): 12 s (bands at 21 k-points) and 23 s (bands at 66 k-points) on 16 vCPUs (AMD EPYC).", "Together these used 24 vCPU-minutes."]}}